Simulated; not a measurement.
{"material": "Pt(001) on Si₂N₂O(110) (sinoite structure)", "family": "metal films on covalent crystals", "design": {"metal": "Pt(001)", "substrate": "Si2N2O(110)"}, "interface": "Pt(001) on Si₂N₂O(110) (sinoite structure)", "metal_structure": "fcc", "model": "A clean film on a clean face, at 0 K. It is strained to a common cell with at least six of its atoms to a layer, and never to a smaller one or a multiple of that, even where the two lattices match, so it usually meets the face at many different sites. The work of adhesion is the work to part them, or twice the metal's surface energy if that is less. The contact angle follows from it by the Young–Dupré equation.", "method": "r²SCAN+rVV10 with PAW at 450 eV, in the DFT code. The learned potential PET-MAD searched for the face's reconstruction and the film's placing, and DFT relaxed the lowest that it found, with the ceramic's lower half held and the film's outer layers rigid. There is no dipole correction. Each material's crystal and surface energy, and an insulator's band edges, were calculated once beforehand, and aren't among this design's timed runs.", "check_against_measurements": {"summary": "This method failed its check. The work of adhesion was compared with published wetting, mostly read at second hand. Nearly all is of liquid drops, whose works were divided by 0.78, the median ratio of the liquids' measured tensions to the calculated surface energies. On 27 pairs, changes were 0.65 J/m² off, where 0.45 was allowed and predicting none gives 0.61, and the values were 0.7 J/m² too high on average, perhaps because the measured faces were oxidised. Changes of metal on one crystal were 0.44 off, against 0.70, and changes of crystal 0.92, against 0.36. The angle was not scored, and the height and the barrier are unchecked. Only six of the listed crystals were compared, and no film of Sb, Bi or a compound.", "properties": {}}, "work_of_adhesion_J_per_m2": 2.13, "work_to_part_J_per_m2": 2.13, "work_to_part_before_sides_relax_J_per_m2": 3.2, "work_to_part_by_PET_MAD_J_per_m2": 1.57, "given_back_as_sides_relax_J_per_m2": {"film": 0.18, "ceramic": 0.89}, "contact_angle_degrees": 98, "metal_surface_energy_J_per_m2": 2.5, "ceramic_surface_energy_mean_of_both_faces_J_per_m2": 2.17, "first_layer_above_highest_ceramic_atom_angstrom": 1.74, "first_layer_to_nearest_ceramic_atom": {"Pt–N": {"least_angstrom": 2.06, "mean_angstrom": 2.76, "film_atoms": 13, "film_atoms_near_the_least": 5, "near_means_within_angstrom": 0.35}, "Pt–Si": {"least_angstrom": 2.26, "mean_angstrom": 2.83, "film_atoms": 13, "film_atoms_near_the_least": 5, "near_means_within_angstrom": 0.35}, "Pt–O": {"least_angstrom": 2.63, "mean_angstrom": 3.29, "film_atoms": 13, "film_atoms_near_the_least": 3, "near_means_within_angstrom": 0.35}}, "in_the_top_angstrom_of_a_cell_of_the_bare_face": "1 N, 1 Si and 1 O", "area_angstrom2": 101.0, "film_principal_strains": [0.0415, -0.0318], "angle_as_laid_between_film_shortest_in_plane_bond_and_face_shortest_repeat_degrees": 35.6, "k_mesh": [3, 3, 1], "electron_barrier_with_HSE06_edges_eV": 4.57, "ceramic_HSE06_gap_on_its_mesh_eV": 6.68, "barrier_range_over_the_middle_atoms_eV": 0.49, "barrier_definition": "The bulk's HSE06 conduction edge, lined up on the electrostatic potential at the slab's middle atoms, less the slab's r²SCAN+rVV10 Fermi level. The range is the span of those atoms' line-ups. That span is between single sites of a thin, relaxed slab, and isn't the mean's error. In 173 test designs the innermost atoms alone moved the mean by at most about 0.25 eV.", "bulk_HSE06_and_r2SCAN_edges_seconds_on_16_CPUs": 11, "crystals": ["Si₂N₂O is indexed in Cmc21, with a = 8.867 Å, b = 5.481 Å, c = 4.845 Å, as DFT relaxed it. It started from the Crystallography Open Database's entry 2000185, which PET-MAD relaxed first."], "structure_relaxed_by_PET_MAD": {"cell_angstrom": [[9.69, 0.0, 0.0], [0.0, 10.424, 0.0], [0.0, 0.0, 26.708]], "elements": ["N", "N", "N", "N", "Si", "Si", "Si", "Si", "O", "O", "O", "O", "N", "N", "N", "N", "Si", "Si", "Si", "Si", "Si", "Si", "Si", "Si", "N", "N", "N", "N", "O", "O", "O", "O", "Si", "Si", "Si", "Si", "N", "N", "N", "N", "N", "N", "N", "N", "Si", "Si", "Si", "Si", "O", "O", "O", "O", "N", "N", "N", "N", "Si", "Si", "Si", "Si", "Si", "Si", "Si", "Si", "N", "N", "N", "N", "O", "O", "O", "O", "Si", "Si", "Si", "Si", "N", "N", "N", "N", "Pt", "Pt", "Pt", "Pt", "Pt", "Pt", "Pt", "Pt", "Pt", "Pt", "Pt", "Pt", "Pt", "Pt", "Pt", "Pt", "Pt", "Pt", "Pt", "Pt", "Pt", "Pt", "Pt", "Pt", "Pt", "Pt", "Pt", "Pt", "Pt", "Pt", "Pt", "Pt", "Pt", "Pt", "Pt", "Pt", "Pt", "Pt", "Pt", "Pt", "Pt", "Pt", "Pt", "Pt", "Pt", "Pt", "Pt", "Pt", "Pt", "Pt", "Pt", "Pt"], "positions_angstrom": [[0.734, 3.495, 5.5], [0.734, 8.707, 5.5], [5.579, 3.495, 5.5], [5.579, 8.707, 5.5], [2.236, 3.856, 5.913], [2.236, 9.068, 5.913], [7.081, 3.856, 5.913], [7.081, 9.068, 5.913], [2.818, 0.126, 6.029], [2.818, 5.338, 6.029], [7.663, 0.126, 6.029], [7.663, 5.338, 6.029], [3.185, 2.692, 6.653], [3.185, 7.904, 6.653], [8.03, 2.692, 6.653], [8.03, 7.904, 6.653], [4.88, 2.925, 6.9], [4.88, 8.137, 6.9], [0.035, 2.925, 6.9], [0.035, 8.137, 6.9], [2.43, 1.242, 7.186], [2.43, 6.454, 7.186], [7.275, 1.242, 7.186], [7.275, 6.454, 7.186], [0.75, 1.427, 7.472], [0.75, 6.64, 7.472], [5.595, 1.427, 7.472], [5.595, 6.64, 7.472], [0.222, 4.005, 8.137], [0.222, 9.217, 8.137], [5.067, 4.005, 8.137], [5.067, 9.217, 8.137], [4.843, 0.339, 8.589], [4.843, 5.551, 8.589], [9.688, 0.339, 8.589], [9.688, 5.551, 8.589], [3.167, 0.718, 8.65], [3.167, 5.931, 8.65], [8.012, 0.718, 8.65], [8.012, 5.931, 8.65], [0.749, 0.511, 10.129], [0.76, 5.742, 10.098], [5.595, 0.52, 10.14], [5.603, 5.686, 10.122], [2.422, 0.907, 10.192], [2.429, 6.13, 10.201], [7.271, 0.886, 10.238], [7.262, 6.086, 10.214], [2.723, 2.432, 10.642], [2.697, 7.641, 10.737], [7.52, 2.358, 10.908], [7.448, 7.612, 10.732], [3.19, 5.012, 11.267], [3.175, 10.254, 11.298], [8.022, 4.986, 11.325], [8.018, 10.176, 11.306], [4.846, 10.498, 11.644], [4.855, 5.234, 11.608], [-0.006, 10.409, 11.595], [0.019, 5.179, 11.54], [2.428, 3.562, 11.779], [2.418, 8.805, 11.853], [7.3, 3.557, 12.01], [7.266, 8.735, 11.913], [0.744, 3.718, 12.006], [0.744, 8.979, 12.162], [5.615, 3.833, 12.276], [5.61, 9.073, 12.27], [0.293, 1.156, 12.69], [0.431, 6.327, 12.609], [5.114, 1.277, 12.712], [5.087, 6.472, 12.628], [4.737, 2.746, 13.356], [4.767, 7.929, 13.261], [9.87, 2.686, 13.272], [9.731, 7.786, 13.206], [3.07, 3.113, 13.291], [3.124, 8.373, 13.329], [8.209, 3.142, 13.491], [8.053, 8.055, 13.264], [13.729, 11.623, 15.408], [7.635, 12.432, 15.173], [5.491, 14.047, 15.372], [11.49, 13.276, 14.953], [9.225, 14.93, 15.182], [6.993, 16.449, 15.408], [4.894, 18.097, 15.512], [12.996, 15.724, 15.377], [10.706, 17.416, 15.248], [8.475, 19.116, 15.193], [6.251, 10.091, 15.392], [12.335, 19.688, 15.139], [10.054, 10.913, 15.241], [4.42, 9.644, 17.335], [8.221, 10.523, 17.231], [5.966, 12.064, 17.296], [11.857, 11.177, 17.239], [9.752, 12.889, 17.143], [7.471, 14.436, 17.284], [5.179, 16.014, 17.325], [13.277, 13.621, 17.267], [11.083, 15.247, 17.19], [8.93, 16.853, 17.25], [6.769, 18.496, 17.328], [12.585, 17.629, 17.295], [10.376, 19.279, 17.222], [13.772, 11.619, 19.245], [7.809, 12.421, 19.245], [5.572, 14.024, 19.245], [11.536, 13.223, 19.245], [9.299, 14.826, 19.245], [7.063, 16.43, 19.245], [4.827, 18.034, 19.245], [13.026, 15.628, 19.245], [10.79, 17.232, 19.245], [8.554, 18.836, 19.245], [6.318, 10.015, 19.245], [12.281, 19.638, 19.245], [10.045, 10.817, 19.245], [4.454, 9.614, 21.208], [8.181, 10.416, 21.208], [5.945, 12.02, 21.208], [11.908, 11.218, 21.208], [9.672, 12.822, 21.208], [7.436, 14.425, 21.208], [5.2, 16.029, 21.208], [13.399, 13.624, 21.208], [11.163, 15.227, 21.208], [8.927, 16.831, 21.208], [6.691, 18.435, 21.208], [12.654, 17.633, 21.208], [10.418, 19.237, 21.208]]}, "structure_relaxed_by_DFT": {"cell_angstrom": [[9.69, 0.0, 0.0], [0.0, 10.424, 0.0], [0.0, 0.0, 26.708]], "elements": ["N", "N", "N", "N", "Si", "Si", "Si", "Si", "O", "O", "O", "O", "N", "N", "N", "N", "Si", "Si", "Si", "Si", "Si", "Si", "Si", "Si", "N", "N", "N", "N", "O", "O", "O", "O", "Si", "Si", "Si", "Si", "N", "N", "N", "N", "N", "N", "N", "N", "Si", "Si", "Si", "Si", "O", "O", "O", "O", "N", "N", "N", "N", "Si", "Si", "Si", "Si", "Si", "Si", "Si", "Si", "N", "N", "N", "N", "O", "O", "O", "O", "Si", "Si", "Si", "Si", "N", "N", "N", "N", "Pt", "Pt", "Pt", "Pt", "Pt", "Pt", "Pt", "Pt", "Pt", "Pt", "Pt", "Pt", "Pt", "Pt", "Pt", "Pt", "Pt", "Pt", "Pt", "Pt", "Pt", "Pt", "Pt", "Pt", "Pt", "Pt", "Pt", "Pt", "Pt", "Pt", "Pt", "Pt", "Pt", "Pt", "Pt", "Pt", "Pt", "Pt", "Pt", "Pt", "Pt", "Pt", "Pt", "Pt", "Pt", "Pt", "Pt", "Pt", "Pt", "Pt", "Pt", "Pt"], "positions_angstrom": [[0.734, 3.495, 5.5], [0.734, 8.707, 5.5], [5.579, 3.495, 5.5], [5.579, 8.707, 5.5], [2.236, 3.856, 5.913], [2.236, 9.068, 5.913], [7.081, 3.856, 5.913], [7.081, 9.068, 5.913], [2.818, 0.126, 6.029], [2.818, 5.338, 6.029], [7.663, 0.126, 6.029], [7.663, 5.338, 6.029], [3.185, 2.692, 6.653], [3.185, 7.904, 6.653], [8.03, 2.692, 6.653], [8.03, 7.904, 6.653], [4.88, 2.925, 6.9], [4.88, 8.137, 6.9], [0.035, 2.925, 6.9], [0.035, 8.137, 6.9], [2.43, 1.242, 7.186], [2.43, 6.454, 7.186], [7.275, 1.242, 7.186], [7.275, 6.454, 7.186], [0.75, 1.427, 7.472], [0.75, 6.64, 7.472], [5.595, 1.427, 7.472], [5.595, 6.64, 7.472], [0.222, 4.005, 8.137], [0.222, 9.217, 8.137], [5.067, 4.005, 8.137], [5.067, 9.217, 8.137], [4.843, 0.339, 8.589], [4.843, 5.551, 8.589], [9.688, 0.339, 8.589], [9.688, 5.551, 8.589], [3.167, 0.718, 8.65], [3.167, 5.931, 8.65], [8.012, 0.718, 8.65], [8.012, 5.931, 8.65], [0.748, 0.526, 10.133], [0.761, 5.749, 10.096], [5.595, 0.536, 10.143], [5.604, 5.691, 10.122], [2.424, 0.916, 10.186], [2.431, 6.142, 10.191], [7.273, 0.901, 10.233], [7.261, 6.098, 10.203], [2.749, 2.433, 10.66], [2.707, 7.656, 10.715], [7.541, 2.365, 10.922], [7.451, 7.63, 10.704], [3.188, 5.031, 11.273], [3.17, 10.264, 11.299], [8.021, 5.008, 11.333], [8.015, 10.189, 11.311], [4.842, 10.505, 11.635], [4.859, 5.244, 11.602], [-0.006, 10.411, 11.588], [0.024, 5.183, 11.529], [2.428, 3.576, 11.77], [2.412, 8.81, 11.832], [7.304, 3.575, 12.004], [7.262, 8.74, 11.888], [0.74, 3.711, 11.98], [0.737, 8.971, 12.14], [5.615, 3.833, 12.265], [5.608, 9.078, 12.256], [0.3, 1.141, 12.702], [0.46, 6.318, 12.6], [5.096, 1.279, 12.713], [5.114, 6.473, 12.625], [4.738, 2.753, 13.346], [4.766, 7.93, 13.24], [9.879, 2.681, 13.246], [9.732, 7.775, 13.181], [3.071, 3.166, 13.307], [3.126, 8.374, 13.303], [8.228, 3.162, 13.501], [8.053, 8.041, 13.233], [13.716, 11.593, 15.378], [7.608, 12.373, 15.092], [5.494, 14.02, 15.355], [11.477, 13.252, 14.933], [9.177, 14.95, 15.103], [6.972, 16.42, 15.361], [4.879, 18.064, 15.483], [12.999, 15.717, 15.331], [10.708, 17.374, 15.23], [8.473, 19.09, 15.152], [6.243, 10.047, 15.361], [12.288, 19.666, 15.098], [9.998, 10.908, 15.248], [4.41, 9.632, 17.28], [8.207, 10.487, 17.212], [5.956, 12.047, 17.248], [11.851, 11.204, 17.199], [9.717, 12.898, 17.085], [7.46, 14.4, 17.223], [5.173, 15.997, 17.275], [13.28, 13.617, 17.215], [11.085, 15.242, 17.141], [8.91, 16.837, 17.194], [6.759, 18.473, 17.269], [12.587, 17.638, 17.239], [10.399, 19.274, 17.173], [13.762, 11.61, 19.149], [7.799, 12.412, 19.149], [5.563, 14.016, 19.149], [11.526, 13.214, 19.149], [9.29, 14.818, 19.149], [7.054, 16.422, 19.149], [4.818, 18.025, 19.149], [13.017, 15.62, 19.149], [10.781, 17.224, 19.149], [8.545, 18.827, 19.149], [6.309, 10.007, 19.149], [12.272, 19.629, 19.149], [10.036, 10.808, 19.149], [4.445, 9.606, 21.112], [8.172, 10.408, 21.112], [5.936, 12.011, 21.112], [11.899, 11.209, 21.112], [9.663, 12.813, 21.112], [7.427, 14.417, 21.112], [5.191, 16.021, 21.112], [13.39, 13.615, 21.112], [11.154, 15.219, 21.112], [8.918, 16.822, 21.112], [6.681, 18.426, 21.112], [12.644, 17.624, 21.112], [10.408, 19.228, 21.112]]}, "notes_on_the_results": {"warnings": ["The ceramic's top, from which the height is taken, is at its highest N, and 0.22 Å above the bare face's. Of the atoms in its outer 1 Å, 1 of 4 N has risen by 0.22 Å, 4 of 4 Si have risen by 0.31 to 0.48 Å and 2 of 4 O have sunk by 0.13 to 0.15 Å. The rest have kept their heights within 0.1 Å."]}, "run_times": ["search of a film's placings with PET-MAD (132 atoms): 187 s on 16 vCPUs (AMD EPYC).", "r²SCAN+rVV10 relaxation of a slab, 5 runs (52 to 132 atoms): 50 to 353 s each on 16 vCPUs (AMD EPYC).", "r²SCAN+rVV10 levels of a slab (132 atoms): 98 s on 16 vCPUs (AMD EPYC)."]}